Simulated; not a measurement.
{"formula": "C12H24MnN6O8", "space_group": "P-1", "property": "electric field gradients and quadrupole couplings", "method": {"name": "r²SCAN+rVV10", "program": "dft", "known_error": "In our tests on 74 crystals, none a known magnet or with a U, 83 quadrupole couplings lay typically 10% from the measured ones, but small ones can be far off, and in four salts with nearly degenerate d orbitals Fe's Mössbauer splittings were mostly 1.6 to 3 times too large."}, "notes": ["The gradients are for atoms at rest. Vzz is the tensor's principal value of largest size. A coupling is the size of eQVzz/h, for the isotope's tabulated quadrupole moment Q (Stone, IAEA, INDC(NDS)-0833, 2021). A site's number counts its element's sites in the structure's order.", "The gradients are those of the magnetic state, whose order, uneven filling of the orbitals or slight distortion can give a site a gradient or an asymmetry that the structure's symmetry forbids. Where it makes a site's atoms differ, the largest is given. An NQR line leaves out the hyperfine field of that order, which would split it.", "Our tests had no ²H, and no ¹⁴N in a molecule. Where water or a CH₃, NH₃ or NH₄ group turns, a measured coupling is an average, and can be far smaller.", "The remaining notes are on the crystal's structure and ground state.", "Without a U, the gap in r²SCAN+rVV10 of a compound with moments on an open d shell can be several times too narrow.", "r²SCAN+rVV10 can choose the wrong magnetic order, or give one to a crystal that really has none."], "caution": "Some of these results are doubtful; see the notes after them.", "values": {"sites": {"N1": {"Vzz_1e21_V_per_m2": -7.21, "asymmetry": 0.39, "isotope": "14N", "quadrupole_coupling_size_MHz": 3.56, "highest_NQR_line_MHz": 3.02}, "N2": {"Vzz_1e21_V_per_m2": -8.8, "asymmetry": 0.46, "isotope": "14N", "quadrupole_coupling_size_MHz": 4.35, "highest_NQR_line_MHz": 3.77}, "N3": {"Vzz_1e21_V_per_m2": -7.83, "asymmetry": 0.01, "isotope": "14N", "quadrupole_coupling_size_MHz": 3.87, "highest_NQR_line_MHz": 2.91}, "H1": {"Vzz_1e21_V_per_m2": 3.41, "asymmetry": 0.11, "isotope": "2H", "quadrupole_coupling_size_MHz": 0.236, "highest_NQR_line_MHz": 0.183}, "H2": {"Vzz_1e21_V_per_m2": 2.78, "asymmetry": 0.09, "isotope": "2H", "quadrupole_coupling_size_MHz": 0.192, "highest_NQR_line_MHz": 0.148}, "H3": {"Vzz_1e21_V_per_m2": 2.97, "asymmetry": 0.21, "isotope": "2H", "quadrupole_coupling_size_MHz": 0.205, "highest_NQR_line_MHz": 0.165}, "H4": {"Vzz_1e21_V_per_m2": 3.29, "asymmetry": 0.19, "isotope": "2H", "quadrupole_coupling_size_MHz": 0.227, "highest_NQR_line_MHz": 0.181}, "H5": {"Vzz_1e21_V_per_m2": 3.24, "asymmetry": 0.1, "isotope": "2H", "quadrupole_coupling_size_MHz": 0.224, "highest_NQR_line_MHz": 0.173}, "H6": {"Vzz_1e21_V_per_m2": 2.9, "asymmetry": 0.13, "isotope": "2H", "quadrupole_coupling_size_MHz": 0.2, "highest_NQR_line_MHz": 0.157}, "H7": {"Vzz_1e21_V_per_m2": 2.88, "asymmetry": 0.1, "isotope": "2H", "quadrupole_coupling_size_MHz": 0.199, "highest_NQR_line_MHz": 0.154}, "H8": {"Vzz_1e21_V_per_m2": 3.0, "asymmetry": 0.14, "isotope": "2H", "quadrupole_coupling_size_MHz": 0.208, "highest_NQR_line_MHz": 0.163}, "H9": {"Vzz_1e21_V_per_m2": 2.71, "asymmetry": 0.02, "isotope": "2H", "quadrupole_coupling_size_MHz": 0.187, "highest_NQR_line_MHz": 0.141}, "H10": {"Vzz_1e21_V_per_m2": 2.75, "asymmetry": 0.07, "isotope": "2H", "quadrupole_coupling_size_MHz": 0.19, "highest_NQR_line_MHz": 0.146}, "H11": {"Vzz_1e21_V_per_m2": 2.8, "asymmetry": 0.03, "isotope": "2H", "quadrupole_coupling_size_MHz": 0.194, "highest_NQR_line_MHz": 0.147}, "H12": {"Vzz_1e21_V_per_m2": 2.82, "asymmetry": 0.04, "isotope": "2H", "quadrupole_coupling_size_MHz": 0.195, "highest_NQR_line_MHz": 0.148}, "Mn": {"Vzz_1e21_V_per_m2": -2.91, "asymmetry": 0.4, "Vzz_axis": "towards a neighbouring O", "isotope": "55Mn", "quadrupole_coupling_size_MHz": 23.2, "highest_NQR_line_MHz": 6.77}, "C1": {"Vzz_1e21_V_per_m2": 1.9, "asymmetry": 0.85}, "C2": {"Vzz_1e21_V_per_m2": 2.69, "asymmetry": 0.58}, "C3": {"Vzz_1e21_V_per_m2": -1.96, "asymmetry": 0.53}, "C4": {"Vzz_1e21_V_per_m2": 3.19, "asymmetry": 0.65}, "C5": {"Vzz_1e21_V_per_m2": 4.05, "asymmetry": 0.42}, "C6": {"Vzz_1e21_V_per_m2": 0.76, "asymmetry": 0.1}, "O1": {"Vzz_1e21_V_per_m2": -12.2, "asymmetry": 0.92, "isotope": "17O", "quadrupole_coupling_size_MHz": 7.58, "highest_NQR_line_MHz": 2.03}, "O2": {"Vzz_1e21_V_per_m2": -11.3, "asymmetry": 0.9, "isotope": "17O", "quadrupole_coupling_size_MHz": 7.0, "highest_NQR_line_MHz": 1.88}, "O3": {"Vzz_1e21_V_per_m2": -11.9, "asymmetry": 0.76, "isotope": "17O", "quadrupole_coupling_size_MHz": 7.37, "highest_NQR_line_MHz": 2.03}, "O4": {"Vzz_1e21_V_per_m2": -12.6, "asymmetry": 0.5, "isotope": "17O", "quadrupole_coupling_size_MHz": 7.78, "highest_NQR_line_MHz": 2.23}}}, "structure": {"cell": {"a": 6.907, "b": 8.558, "c": 9.054, "alpha": 100.74, "beta": 97.19, "gamma": 117.03}, "sites": [["N", "2i", 0.1004, 0.4894, 0.6643], ["N", "2i", 0.1709, 0.2897, 0.9694], ["N", "2i", 0.2496, 0.6253, 0.9276], ["H", "2i", 0.0439, 0.8543, 0.6581], ["H", "2i", 0.0415, 0.1849, 0.7329], ["H", "2i", 0.016, 0.3743, 0.5736], ["H", "2i", 0.1156, 0.6095, 0.6511], ["H", "2i", 0.2855, 0.8789, 0.648], ["H", "2i", 0.2576, 0.8362, 0.9326], ["H", "2i", 0.3097, 0.425, 0.2037], ["H", "2i", 0.3671, 0.0106, 0.0702], ["H", "2i", 0.3128, 0.136, 0.5553], ["H", "2i", 0.3842, 0.7299, 0.1628], ["H", "2i", 0.3599, 0.3444, 0.5179], ["H", "2i", 0.4166, 0.7085, 0.4588], ["Mn", "1a", 0, 0, 0], ["C", "2i", 0.1193, 0.3064, 0.8299], ["C", "2i", 0.1574, 0.476, 0.8065], ["C", "2i", 0.2688, 0.4409, 0.09], ["C", "2i", 0.3072, 0.6067, 0.0669], ["C", "2i", 0.3348, 0.1396, 0.3254], ["C", "2i", 0.4046, 0.2368, 0.4958], ["O", "2i", 0.1293, 0.8251, 0.5899], ["O", "2i", 0.1537, 0.1195, 0.2472], ["O", "2i", 0.2742, 0.9604, 0.9626], ["O", "2i", 0.451, 0.0788, 0.2676]], "relaxed_in": "r²SCAN+rVV10", "starting_structure": "a measured one from the Crystallography Open Database"}, "ground_state": {"method": "r²SCAN+rVV10", "program": "dft", "energy_above_hull_meV_per_atom": 132, "magnetic_order": "ferromagnetic", "kind_of_order_is_decided_in_this_method": false}, "notes_on_the_results": {"notes": ["By Löwdin's projections, Mn's d orbitals hold 5.22 electrons, and dxy + dx²−y² − (dxz + dyz)/2 − dz² is −0.01, with z along the axis of Vzz. These counts move charge from anions to cations, so they compare only between sites with like neighbours, and to about 0.03 electron. A positive imbalance makes Vzz more positive, but uneven p orbitals, which aren't counted, often outweigh it.", "Where the asymmetry is near 1, Vzz's sign and axis say little.", "The remaining notes are on the crystal's structure and ground state.", "Its volume ends 8% smaller than in the measured structure from which it began. The calculation leaves out thermal and zero-point expansion.", "The magnetic order is undecided, since the lowest states are too close to rank with confidence.", "The gap depends on the order: in r²SCAN+rVV10 and on the same k-points, another state, with opposed spins and no net moment, has a gap that is 0.17 eV wider."]}, "run_times": {"this_property": ["r²SCAN+rVV10 single point with electric field gradients (51 atoms, 120 k-points, spin-polarised): 1.8 min on 16 vCPUs (Intel Xeon).", "r²SCAN+rVV10 single point (51 atoms, 120 k-points, spin-polarised): 76 s on 16 vCPUs (AMD EPYC).", "Together these used 49 vCPU-minutes."]}}